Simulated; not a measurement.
{"material": "amorphous Hf₇₀Zn₃₀ oxide", "nominal_atomic_percent": {"Hf": 25.93, "O": 62.96, "Zn": 11.11}, "how_its_cells_were_made": "The learned potential PET-MAD-S 1.6 cooled 6 melts of about 100 atoms (starting temperature 4200 to 4500 K) at 92 to 99 K/ps, with its pressure corrected to DFT's, to 45% of their starting temperature, and then to 300 K in a few ps. VASP, in r²SCAN+rVV10 without spin, then relaxed each glass's atoms and volume at 0 K. Springs kept the hot anions from pairing. So fast a quench leaves more disorder than a real glass has, and the composition may really crystallise or unmix.", "cell": "Number 6 of 6. One cell's values scatter about the glass's.", "atoms_in_the_cell": {"Hf": 26, "O": 64, "Zn": 12}, "structure": {"method": "A learned potential's quench, last relaxed in r²SCAN+rVV10 by our DFT code.", "cubic_cell_side_angstrom": 10.736, "positions_angstrom": {"Hf": [[6.66, 3.66, 2.31], [6.79, 7.33, 4.86], [2.35, 8.84, 7.08], [4.01, 3.06, 4.79], [0.13, 9.78, 1.89], [1.41, 2.01, 3.13], [5.59, 0.07, 5.42], [8.84, 6.69, 2.29], [7.81, 8.46, 10.29], [7.86, 0.52, 1.84], [0.82, 0.97, 6.13], [8.59, 5.19, 9.99], [4.66, 2.92, 7.93], [2.85, 0.59, 9.34], [3.81, 6.14, 6.02], [8.52, 1.38, 4.65], [0.14, 7.81, 10.05], [1.28, 5.25, 1.25], [3.23, 8.7, 0.28], [1.01, 3.31, 9.04], [9.98, 6.53, 7.25], [6.7, 5.22, 7.34], [4.56, 6.62, 2.36], [9.86, 0.77, 9.89], [8.61, 2.64, 7.57], [10.02, 9.08, 4.79]], "O": [[3.58, 8.49, 2.31], [0.91, 5.14, 8.01], [4.7, 7.32, 0.31], [6.78, 9.13, 5.66], [7.77, 5.19, 3.25], [3.35, 7.09, 7.75], [5.33, 4.93, 1.49], [4.39, 10.58, 3.72], [8.34, 2.35, 2.79], [9.67, 8.23, 1.13], [2.69, 2.46, 8.22], [0.75, 7.83, 8.1], [1.97, 6.98, 10.68], [2.05, 4.29, 10.4], [3.62, 0.03, 0.49], [9.12, 7.12, 9.09], [4.63, 1.74, 6.18], [9.51, 9.52, 9.79], [7.74, 6.67, 0.58], [4.21, 9.59, 6.47], [0.61, 8.44, 3.35], [10.65, 5.71, 5.44], [2.47, 7.49, 5.32], [10.58, 1.94, 4.37], [9.69, 0.1, 5.77], [4.8, 1.26, 9.08], [0.13, 2.67, 7.11], [2.64, 5.89, 2.59], [7.98, 1.11, 10.58], [6.91, 0.34, 3.72], [5.69, 6.89, 6.72], [3.36, 9.32, 9.04], [8.08, 3.98, 0.74], [9.41, 8.32, 6.54], [6.74, 3.21, 8.16], [5.02, 4.34, 6.36], [9.73, 3.0, 9.54], [1.64, 10.72, 7.75], [0.66, 3.36, 1.81], [5.8, 3.13, 3.97], [10.4, 5.79, 0.03], [9.29, 10.3, 3.25], [6.8, 5.88, 9.18], [1.66, 0.13, 2.67], [9.06, 0.77, 8.09], [4.36, 4.66, 8.91], [6.9, 9.64, 1.01], [9.96, 0.79, 1.24], [4.95, 6.29, 4.35], [6.85, 9.1, 8.67], [3.32, 2.64, 2.86], [7.27, 0.99, 6.27], [7.96, 6.05, 5.98], [2.25, 1.86, 5.05], [8.53, 3.18, 5.64], [6.02, 1.75, 1.46], [8.82, 4.79, 7.92], [1.3, 9.78, 5.43], [6.3, 7.71, 2.89], [1.09, 1.42, 9.99], [8.69, 7.72, 3.99], [10.59, 5.81, 2.67], [2.66, 4.56, 5.35], [1.21, 9.39, 0.2]], "Zn": [[5.28, 5.57, 10.35], [4.22, 1.1, 2.05], [0.97, 4.22, 6.18], [9.6, 2.99, 1.38], [5.59, 9.46, 2.57], [5.22, 8.53, 7.82], [2.65, 5.8, 9.06], [8.12, 9.9, 7.24], [6.15, 1.19, 10.3], [1.24, 6.57, 4.0], [2.64, 9.43, 3.87], [9.0, 4.83, 4.73]]}}, "density": {"method": "The volume that VASP's r²SCAN+rVV10 gave after the learned potential's quench.", "known_error": "It was 4% from the measured density (root mean square) in 45 oxide glasses and dense films.", "g_per_cm3": 8.65}, "thermal_conductivity": {"method": "Calculated by the harmonic theory of Allen and Feldman, in r²SCAN+rVV10 without spin, by our plane-wave PAW DFT code. That relaxed the cell's atoms again at its volume, to 0.003 eV/Å, and found its force constants by perturbation theory, at 500 eV and Γ. They were interpolated to 4×4×4 wavevectors, with the long-ranged forces of the Born charges. A mode's diffusivity sums its couplings to the others by the heat flux, and we gave that sum's delta function a Gaussian's standard deviation of 1 meV, which is four spacings of the lower half of the modes. The modes have Bose–Einstein statistics, and the structure is frozen at every temperature. Anharmonicity, the long free paths of sound waves, any electrons' heat and a film's interfaces are left out.", "known_error": "It usually reads low, and it failed its check on films. For about 55 bulk oxide glasses at room temperature, it gave a median 0.8 of the measured value, and 0.65 to 1.1 for eight in ten. About a quarter of those were measured as diffusivities, which we multiplied by our own heat capacities. For 19 oxide and nitride films the median was 0.8 too, but that range was 0.5 to 1.6, and it predicted the changes between one laboratory's films no better than assuming none. In–Zn and In–Ga–Zn oxides read 0.45 to 0.75, and no oxide of Hf or Zr could be checked. Other temperatures are nearly unchecked, and the cold values can be much lower still, as Si₃N₄'s was at 100 K.", "at_300_k_w_per_m_k": 0.832, "along_x_y_and_z_at_300_k_w_per_m_k": [0.806, 0.826, 0.864], "by_temperature_w_per_m_k": {"100 K": 0.428, "150 K": 0.579, "200 K": 0.693, "250 K": 0.774, "300 K": 0.832, "400 K": 0.904, "500 K": 0.944, "600 K": 0.967}}, "dielectric_response": {"method": "Perturbation theory in r²SCAN+rVV10 by our DFT code, on a shifted 2×2×2 mesh, with the ions' part from the harmonic modes at Γ. One soft mode can dominate that part in a cell.", "known_error": "These weren't themselves checked against measurements. In 356 oxide cells both constants were a median 2% above those of a method in VASP, whose static constant erred by about 25% against measured oxides. That one was 1.6 to 1.8 times too high for five of nine films with much La or Zr, and only 0.4 to 0.6 of the four highest measured constants, those of Nb₂O₅, SrTa₂O₆, LaLuO₃ and a bismuth borate.", "electronic_dielectric_constant": 4.3, "static_dielectric_constant": 19.9, "mean_born_charges_e": {"Hf": 4.94, "O": -2.43, "Zn": 2.29}}, "run_times": ["r²SCAN+rVV10 relaxation, perturbation theory with a field and Allen–Feldman sums in our DFT code (102 atoms): 895 s on 16 vCPUs (AMD EPYC)."]}